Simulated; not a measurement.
{"formula": "Ac2OsO6", "space_group": "P2_1/c", "property": "band gap", "method": {"name": "HSE06, without phonons or spin–orbit coupling", "program": "dft", "known_error": "In our one test on a magnet of a 4d or 5d metal HSE06's gap was about 2 eV wider than the measured one, and in 44 magnetic insulators of 3d metals it missed by 0.7 eV on average."}, "notes": ["Spin–orbit coupling, which is left out, may change this gap.", "An atomic sphere holds only a third to three quarters of a 4d or 5d ion's spin.", "Coordinates of k are in the reciprocal axes of the conventional cell.", "The remaining notes are on the crystal's structure and ground state.", "The magnetic orders were compared without spin–orbit coupling, which is strong on Os, and can change which is lowest.", "r²SCAN can choose the wrong magnetic order, or give one to a crystal that really has none."], "caution": "Some of these results are doubtful; see the notes after them.", "structure": {"cell": {"a": 5.666, "b": 6.532, "c": 9.118, "beta": 122}, "sites": [["Ac", "4e", 0.2865, 0.0909, 0.7469], ["Os", "2a", 0, 0, 0], ["O", "4e", 0.1165, 0.0449, 0.234], ["O", "4e", 0.1886, 0.7416, 0.0603], ["O", "4e", 0.3385, 0.1452, 0.0457]], "relaxed_in": "r²SCAN", "starting_structure": "a calculated one from the Alexandria database"}, "values": {"band_gap_eV": 1.53, "gap_type": "indirect", "valence_top_at": "zone-boundary point k = (0.5, 0.5, 0)", "conduction_bottom_at": "zone-boundary point k = (0.5, 0.5, −0.5)", "least_direct_gap_eV": 1.57, "least_direct_gap_at": "zone-boundary point k = (0.5, 0.5, −0.5)", "band_gap_with_spin_orbit_eV": null, "sizes_of_the_largest_moments_within_atomic_spheres_μB": {"Os": 0.86, "O": 0.11}}, "ground_state": {"method": "r²SCAN", "program": "dft", "energy_above_hull_meV_per_atom": 6, "band_gap_eV": 0.36, "band_gap_with_spin_orbit_eV": 0.32, "magnetic_order": "antiferromagnetic"}, "notes_on_the_results": {"notes": ["HSE06 can hold up moments and open a false gap in a compound of a 4d or 5d metal that is really a metal, as many ruthenates and molybdates are.", "HSE06 with spin–orbit coupling isn't set up here for magnets. The change that the coupling makes in r²SCAN would leave a gap of 1.49 eV, but what it does to this partly filled shell there needn't hold in HSE06."]}, "run_times": {"this_property": ["HSE06 single point with band energies (18 atoms, 30 k-points, bands at 6 k-points, spin-polarised): 71 s on 32 vCPUs (AMD EPYC)."]}}